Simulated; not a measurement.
{"formula": "Ti4PdZn5", "space_group": "P4/mmm", "property": "plasma frequency and Fermi velocity", "method": {"name": "r²SCAN", "program": "The DFT code and BoltzTraP2 26.3.1", "known_error": "In our tests on 28 metals, its plasma frequencies missed the measured ones by 13% in the median and were mostly too high, most of all in the magnets Fe and FeSn, at 1.7 and 2.6 times the measured."}, "notes": ["BoltzTraP2 interpolated the bands from 330 irreducible k-points. The sums over the Fermi surface are at 300 K, without spin–orbit coupling. The plasma frequency is Drude's, unscreened. All electrons are taken to have one mean free path λ, which isn't calculated. Correlations that make electrons heavier are left out.", "These are the figures of the magnetic order that is given, and can change much with that order.", "The remaining notes are on the crystal's structure and ground state.", "r²SCAN can give a metal moments that are too large, or that the real one lacks, and can choose the wrong order."], "caution": "The crystal's structure or ground state is in some doubt; see the notes after the results.", "values": {"plasma_frequency_eV": 2.29, "rms_fermi_velocity_1e5_m_per_s": 2.76, "resistivity_times_mean_free_path_1e-16_ohm_m2": 27.2, "lowest_plasma_frequency_eV": 1.21, "highest_plasma_frequency_eV": 2.66, "resistivity_times_mean_free_path_along_best_axis_1e-16_ohm_m2": 20.5, "resistivity_times_mean_free_path_along_worst_axis_1e-16_ohm_m2": 77.5}, "structure": {"cell": {"a": 3.099, "c": 15.695}, "sites": [["Ti", "2g", 0, 0, 0.1961], ["Ti", "2g", 0, 0, 0.3998], ["Pd", "1a", 0, 0, 0], ["Zn", "1d", 0.5, 0.5, 0.5], ["Zn", "2h", 0.5, 0.5, 0.0906], ["Zn", "2h", 0.5, 0.5, 0.3]], "relaxed_in": "r²SCAN", "starting_structure": "a calculated one from the Alexandria database"}, "ground_state": {"method": "r²SCAN", "program": "dft", "energy_above_hull_meV_per_atom": 63, "magnetic_order": "antiferromagnetic"}, "notes_on_the_results": {"notes": ["The plasma frequency is 2.66 eV in the ab plane and 1.21 along c, with a root mean square of 2.29. On their own k-mesh, these sums have 0.40 states per eV and atom at the Fermi level.", "The resistivity times λ is 20.5 × 10⁻¹⁶ Ω m² in the ab plane and 77.5 along c, with a harmonic mean of 27.2.", "The remaining notes are on the crystal's structure and ground state.", "Started from a learned potential's guess instead, DFT relaxes the crystal into another form, with space group P4/mmm and 15.14 Å³ per atom, which is 19 meV per atom lower, and which the energy above the hull doesn't count."]}, "run_times": {"this_property": ["r²SCAN single point with band energies, 5 runs (10 atoms, 576 k-points, spin-polarised): from 30 s (bands at 144 k-points) to 62 s (bands at 320 k-points) on 16 vCPUs (AMD EPYC), summing to 3.9 min.", "BoltzTraP2, band interpolation and Boltzmann transport, 3 runs (10 atoms, 12 bands): from 3 s (63 irreducible k-points) to 5 s (330 irreducible k-points) on 4 vCPUs (AMD EPYC), summing to 11 s.", "Together these used 63 vCPU-minutes."]}}